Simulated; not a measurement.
{"formula": "MgHfZn17", "space_group": "R3m", "property": "plasma frequency and Fermi velocity", "method": {"name": "r²SCAN", "program": "The DFT code and BoltzTraP2 26.3.1", "known_error": "In our tests on 28 metals, its plasma frequencies missed the measured ones by 13% in the median and were mostly too high, most of all in the magnets Fe and FeSn, at 1.7 and 2.6 times the measured."}, "notes": ["BoltzTraP2 interpolated the bands from 552 irreducible k-points. The sums over the Fermi surface are at 300 K, without spin–orbit coupling. The plasma frequency is Drude's, unscreened. All electrons are taken to have one mean free path λ, which isn't calculated. Correlations that make electrons heavier are left out."], "values": {"plasma_frequency_eV": 3.9, "rms_fermi_velocity_1e5_m_per_s": 6.56, "resistivity_times_mean_free_path_1e-16_ohm_m2": 22.7, "lowest_plasma_frequency_eV": 3.85, "highest_plasma_frequency_eV": 3.99, "resistivity_times_mean_free_path_along_best_axis_1e-16_ohm_m2": 22.5, "resistivity_times_mean_free_path_along_worst_axis_1e-16_ohm_m2": 22.9}, "structure": {"cell": {"a": 8.69, "c": 12.989}, "sites": [["Mg", "3a", 0, 0, 0.0075], ["Hf", "3a", 0, 0, 0.3], ["Zn", "3a", 0, 0, 0.5311], ["Zn", "3a", 0, 0, 0.733], ["Zn", "9b", 0.1666, 0.8334, 0.1206], ["Zn", "9b", 0.167, 0.833, 0.4634], ["Zn", "9b", 0.1741, 0.8259, 0.8129], ["Zn", "18c", 0.003, 0.3091, 0.6322]], "relaxed_in": "r²SCAN", "starting_structure": "a calculated one from the Alexandria database"}, "ground_state": {"method": "r²SCAN", "program": "dft", "energy_above_hull_meV_per_atom": 20, "magnetic_order": "none"}, "notes_on_the_results": {"notes": ["The plasma frequency is 3.85 eV in the ab plane and 3.99 along c, with a root mean square of 3.90. On their own k-mesh, these sums have 0.20 states per eV and atom at the Fermi level.", "The resistivity times λ is 22.9 × 10⁻¹⁶ Ω m² in the ab plane and 22.5 along c, with a harmonic mean of 22.7."]}, "run_times": {"this_property": ["r²SCAN single point with band energies, 7 runs (19 atoms, 175 k-points): from 13 s (bands at 44 k-points) to 92 s (bands at 320 k-points) on 16 vCPUs, summing to 7.2 min.", "BoltzTraP2, band interpolation and Boltzmann transport, 4 runs (19 atoms): from 3 s (6 bands, 44 irreducible k-points) to 6 s (7 bands, 552 irreducible k-points) on 4 vCPUs (AMD EPYC), summing to 18 s.", "Together these used 1.9 vCPU-hours."]}}